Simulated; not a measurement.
{"formula": "MnF2", "space_group": "Pnma", "property": "magnetocrystalline anisotropy and orbital moments", "method": {"name": "r²SCAN with spin–orbit coupling, by second variation with a local stand-in for r²SCAN's exchange–correlation kernel in the spins' response", "program": "dft", "known_error": "On insulators with first-row d³ or high-spin d⁵ ions in our tests, it missed the measured anisotropy by up to 0.35 meV per magnetic atom."}, "notes": ["In the calculated order, spins are opposed in all of the Mn–Mn pairs at 3.43 Å and in none at 3.46 Å. The real crystal's pattern can be another.", "The finest k-mesh has 576 points, with 81 empty bands and a smearing of 0.05 eV.", "The anisotropy is for 0 K, and includes the dipolar energy.", "An element's sites are numbered as they come in the structure.", "The remaining notes are on the crystal's structure and ground state.", "In our tests on five chlorides and bromides, the gap in r²SCAN with a U was up to 1.5 eV too narrow. We have tested no fluoride, whose gap may be several eV too narrow.", "r²SCAN+U can choose the wrong magnetic order, or give one to a crystal that really has none."], "caution": "Some of these results are doubtful; see the notes after them.", "values": {"anisotropy_constant_MJ_per_m3": 0.27, "anisotropy_energy_meV_per_magnetic_atom": 0.054, "easy_axis": "b", "hard_axis": "c", "direction_is_clear_of_the_known_error": false}, "structure": {"cell": {"a": 5.573, "b": 3.464, "c": 6.693}, "sites": [["Mn", "4c", 0.2439, 0.25, 0.1008], ["F", "4c", 0.1376, 0.25, 0.415], ["F", "4c", 0.5077, 0.25, 0.6551]], "relaxed_in": "r²SCAN+U (U = 1.7 eV on Mn)", "starting_structure": "a calculated one from the Materials Cloud three-dimensional crystals database, as copied in the data set Massive Atomic Diversity"}, "ground_state": {"method": "r²SCAN+U", "program": "dft", "energy_above_hull_meV_per_atom": 57, "magnetic_order": "antiferromagnetic"}, "notes_on_the_results": {"notes": ["Spin–orbit coupling is added to the collinear state by second variation. In r²SCAN the spin moments within atomic spheres are Mn ±4.30, F1 ±0.04, F2 ±0.06 μB. This calculation leaves out the U, so its moments and gap differ from the ground state's. Without spin–orbit coupling, and on a rough k-mesh, the gap is about 3.7 eV.", "The easiest direction comes out as b. Spins along a cost 0.054 meV per magnetic atom more, and along c, the hardest, 0.220. The barrier between the first two is K = 0.270 MJ/m³. In our tests on insulators semilocal functionals have missed by as much as this K, so which direction is easiest is in some doubt.", "In meV per magnetic atom, the energy along a less that along b is made of +0.013 from spin–orbit coupling in second variation and +0.041 from the dipolar fields of every atom's moment, an anion's too (without a sample's shape). Half the change in each element's spin–orbit energy is Mn +0.012, F +0.001. That splits what two elements cause together equally between them, and would add up to the first part if second order were exact.", "Orbital moments within atomic spheres are all under 0.002 μB.", "The remaining notes are on the crystal's structure and ground state.", "The crystal lies 57 meV per atom above another structure of this formula, a measured one (COD 9007535) in space group P4_2/mnm."]}, "run_times": {"this_property": ["r²SCAN single point with force-theorem magnetic anisotropy (12 atoms, 72 k-points, spin-polarised): 47 s on 4 vCPUs (AMD EPYC).", "r²SCAN single point with force-theorem magnetic anisotropy (12 atoms, 72 k-points, 576-point k-mesh for the non-self-consistent bands, spin-polarised): 56 s on 16 vCPUs (AMD EPYC).", "pymatgen, Ewald sums of magnetic dipoles: 1 s on 4 vCPUs (Intel Xeon).", "Together these used 18 vCPU-minutes."]}}